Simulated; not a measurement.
{"formula": "CaSnO3", "space_group": "Pnma", "property": "a first look at the mean thermal expansion and, from orthorhombic up, each axis's", "method": {"name": "quasi-harmonic phonons in a learned potential, starting from the crystal as relaxed in r²SCAN", "program": "the learned potential PET-OMat", "settings": {"potential": "PET-OMat"}, "run_in": "PET-OMat", "by_quantity": ["bulk modulus: PET-OMat, Reuss's bound at 300 K, on a structure that the potential relaxed and DFT didn't", "Grüneisen parameter: PET-OMat, quasi-harmonic to first order, on a structure that the potential relaxed and DFT didn't, at 300 K", "heat capacity: PET-OMat, quasi-harmonic to first order, at constant pressure, on a structure that the potential relaxed and DFT didn't, at 300 K", "linear thermal expansion: PET-OMat, quasi-harmonic to first order, on a structure that the potential relaxed and DFT didn't, at 300 K; a mean over directions", "mean linear thermal expansion: PET-OMat, quasi-harmonic to first order, on a structure that the potential relaxed and DFT didn't; a mean over directions"], "in_general": "The potential, not DFT, relaxes the crystal, whose phonons are calculated with it pulled and pushed. Grüneisen's relation gives the expansion, at the volume of 0 K. A potential's phonons can change erratically with strain. Which axis expands most is often wrong. The potential gives the forces and stresses. Our own scripts relax the crystal and take its compliance and force constants by finite differences, phonopy interpolates those, and the scripts sum over the modes.", "caveats": ["The phonons are on a dense mesh, with the crystal pulled and pushed a little. The axes are those of its cell in Pnma, with a = 5.75, b = 8.00 and c = 5.59 Å. The values along them are very unsure: the length of our pulls alone can part two equivalent directions by 10 × 10⁻⁶/K, as it did when hcp Zr was treated as orthorhombic. It leaves out electrons, spins, defects, melting and other changes of phase, and any anharmonicity beyond the modes' shift with strain.", "This first-order formula was chosen here over the full quasi-harmonic one because it matched measured expansions better, and this crystal may have been among those compared."]}, "structure": {"cell": {"a": 5.684, "b": 7.894, "c": 5.513}, "sites": [["Ca", "4c", 0.0533, 0.25, 0.4859], ["Sn", "4a", 0, 0, 0], ["O", "4c", 0.4614, 0.25, 0.6036], ["O", "8d", 0.2013, 0.5543, 0.6979]], "relaxed_in": "r²SCAN", "starting_structure": "a measured one from the Crystallography Open Database"}, "values": {"mean_linear_thermal_expansion_at_300_K_by_a_learned_potential_in_10⁻⁶/K": 12.0, "mean_linear_thermal_expansion_from_300_to_1000_K_by_a_learned_potential_in_10⁻⁶/K": 13.7, "mean_Grüneisen_parameter_at_300_K_by_a_learned_potential": 1.9, "thermal_pressure_coefficient_at_300_K_by_a_learned_potential_in_MPa/K": 4.96, "Reuss_bulk_modulus_at_300_K_by_a_learned_potential_in_GPa": "134.3 (and 142.9 at 0 K without vibrations)", "heat_capacity_at_constant_pressure_at_300_K_by_a_learned_potential_in_J/(K·mol_of_atoms)": 20.8, "thermal_expansion_along_a_at_300_K_by_a_learned_potential_in_10⁻⁶/K": 7.2, "thermal_expansion_along_b_at_300_K_by_a_learned_potential_in_10⁻⁶/K": 16.4, "thermal_expansion_along_c_at_300_K_by_a_learned_potential_in_10⁻⁶/K": 12.3}, "notes_on_the_results": {"notes": ["Thermal expansion, quasi-harmonic to first order, in the learned potential PET-OMat, which learned PBE. The potential itself relaxed the crystal, to 12.86 Å³ per atom, and every value here is for that structure, which DFT didn't relax. The phonons are on a dense mesh, with the crystal pulled and pushed a little. The axes are those of its cell in Pnma, with a = 5.75, b = 8.00 and c = 5.59 Å. The values along them are very unsure: the length of our pulls alone can part two equivalent directions by 10 × 10⁻⁶/K, as it did when hcp Zr was treated as orthorhombic. It leaves out electrons, spins, defects, melting and other changes of phase, and any anharmonicity beyond the modes' shift with strain.", "At 300 K the mean linear coefficient is 12.0 × 10⁻⁶/K: 7.2 along a, 16.4 along b and 12.3 along c. The mean coefficient is 5.5 at 100 K, 10.0 at 200 K, 13.0 at 400 K, 13.5 at 500 K, 14.0 at 700 K and 14.3 at 1000 K, and averages 13.7 from 300 to 1000 K. The modes and the stiffness are kept as at 0 K, so a real crystal's coefficient usually rises further when hot.", "At 300 K the coefficient is the mean Grüneisen parameter, 1.90, times the heat capacity, 2.61 J/(K cm³), over three times the bulk modulus, 137.8 GPa by Reuss's bound, all at the volume that zero-point motion gives at 0 K. The first two multiply to the thermal pressure coefficient, by which the pressure rises at fixed volume: 4.96 MPa/K.", "The lowest third of the modes, at 142 cm⁻¹ on average and with 37% of their kinetic energy on Sn, have a Grüneisen parameter of 2.12, and add 5.2 × 10⁻⁶/K to the mean coefficient. For the middle third (281 cm⁻¹, 56% on O) those are 1.71 and 3.8, and for the highest (502 cm⁻¹, 95% on O) 1.83 and 3.0.", "If the cell were held, the thermal pressure would grow by 4.43 along a, 5.44 along b and 4.88 along c, in MPa/K. The compliances that turn that into strain, at the volume of 0 K, are S₁₁ = 4.94, S₂₂ = 5.26, S₃₃ = 5.66, S₁₂ = −1.18, S₁₃ = −1.70 and S₂₃ = −1.43 per TPa.", "Zero-point motion changes the static crystal's volume by +0.93%, and warming to 300 K by a further +0.64%. That takes the bulk modulus from the static crystal's 142.9 GPa to 134.3. The heat capacity at 300 K is 20.4 J/(K·mol of atoms) at constant volume, and 20.8 at constant pressure."]}, "run_times": {"this_calculation": ["The learned potential PET-OMat, relaxation (20 atoms): 9 s on 4 vCPUs (Intel Xeon).", "The learned potential PET-OMat, relaxation, and quasi-harmonic phonons in supercells (20-atom unit cell): 3.2 min on 4 vCPUs (Intel Xeon).", "Together these used 14 vCPU-minutes."]}}